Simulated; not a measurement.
{"formula": "TlPuBr5", "space_group": "C2/c", "property": "relaxed structure and formation energy", "method": {"name": "r²SCAN+U (U = 1 eV on Pu)", "program": "dft", "known_error": "On 18 oxides and halides of Np and Pu in our tests, each left out of the fit of its elements' energies, it missed measured formation enthalpies by 0.04 eV per atom on average, but, partly against estimated enthalpies, it put some halides 0.05 to 0.27 too low."}, "notes": ["A learned potential took the relaxation's first steps, and DFT finished it. No distortion of lower symmetry was looked for, except any that an order of spins or orbitals brings, so the crystal may be unstable against one.", "The values with spin–orbit coupling rest on a further run, with no atom moved and the spins started along c. All the others leave it out.", "The hull is built from a list of measured and predicted phases of these elements, in the same method. Most of those were relaxed by a learned potential and then loosely by DFT, which in a few left the potential's cell as it was.", "The energies of the metals with a U, and of O₂, F₂ and Cl₂, each have a shift that is fitted to measured formation enthalpies.", "The density takes Pu's mass number as 244.", "A label such as Br1 counts that element's sites, in the structure's order.", "The formation energy is relative to hcp Tl, Pu's fitted energy and solid Br₂.", "Our list of phases has no other structure of this formula, so none was compared.", "The moments on plutonium are the spins alone, without the orbital moment, which opposes the spin and is usually as large or larger. The real moments on plutonium, and their order, may be quite different, or they may vanish. With five 5f electrons plutonium's real moment is about 1 μB at most, and with six it is zero, so a larger spin here doesn't mean a larger real moment.", "Plutonium has no stable isotope, so this crystal is radioactive.", "The formation energy isn't corrected for spin–orbit coupling.", "In our tests on NpO₂ and PuO₂, the gap in r²SCAN+U was 0.9 to 1.4 eV too narrow (against the measured gaps in McCleskey et al., J. Appl. Phys. 113, 013515, 2013).", "r²SCAN+U can choose the wrong magnetic order, or give one to a crystal that really has none."], "caution": "Some of these results are doubtful; see the notes after them.", "values": {"formation_energy_eV_per_atom": -1.387, "energy_above_hull_meV_per_atom": 70, "band_gap_eV": 0.99, "gap_is_direct": false, "least_direct_gap_eV": 1.02, "density_g_per_cm3": 5.19, "volume_Å3_per_atom": 38.78, "magnetic_order": "antiferromagnetic", "kind_of_order_is_decided_in_this_method": true, "net_moment_μB_per_formula_unit": 0.0, "band_gap_with_spin_orbit_eV": 1.02, "dimensions_of_bonding": 3, "is_polar": false, "nearest_neighbours_Å": {"Pu–Br": 2.7, "Tl–Br": 3.31}, "neighbours": {"Tl": "7 Br at 3.31 to 3.63 Å", "Pu": "6 Br (2 at 2.70, 2 at 2.74 and 2 at 2.88 Å) [PuBr₆ octahedron, angles 85 to 95°]", "Br1": "2 Pu at 2.88 Å (155° apart) and 1 Tl at 3.42 Å", "Br2": "1 Pu at 2.74 Å and 2 Tl at 3.31 and 3.63 Å", "Br3": "1 Pu at 2.70 Å and 1 Tl at 3.37 Å"}, "lowest_mixture_of_other_formulas": [{"formula": "PuBr3", "space_group": "C2/m", "share_of_atoms": 0.429, "formation_energy_eV_per_atom": -1.983, "structure_is_from": "the Materials Project"}, {"formula": "TlBr3", "space_group": "C2/m", "share_of_atoms": 0.286, "formation_energy_eV_per_atom": -0.594, "structure_is_by_analogy": true}, {"formula": "Tl2PuBr5", "space_group": "Pnma", "share_of_atoms": 0.286, "formation_energy_eV_per_atom": -1.531, "structure_is_from": "Alexandria"}], "energy_above_that_mixture_meV_per_atom": 70}, "structure": {"cell": {"a": 12.408, "b": 8.431, "c": 11.226, "beta": 112.41}, "sites": [["Tl", "4e", 0, 0.4805, 0.25], ["Pu", "4a", 0, 0, 0], ["Br", "4e", 0, 0.0753, 0.25], ["Br", "8f", 0.094, 0.2967, 1.0131], ["Br", "8f", 0.2161, 0.1206, 0.6231]], "relaxed_in": "r²SCAN+U (U = 1 eV on Pu)", "before_relaxation": {"source": "a calculated one from the Alexandria database", "space_group": "C2/c", "cell": {"a": 12.754, "b": 8.81, "c": 11.15, "beta": 113.96}, "sites": [["Tl", "4e", 0, 0.4712, 0.25], ["Pu", "4a", 0, 0, 0], ["Br", "4e", 0, 0.0756, 0.25], ["Br", "8f", 0.0801, 0.2899, 0.9999], ["Br", "8f", 0.2173, 0.1055, 0.6215]]}}, "notes_on_the_results": {"notes": ["Through its 7 Br, Tl shares edges with 2 Tl and 2 Pu, and corners with 4 Pu. Through its 6 Br, Pu shares edges with 2 Tl, and corners with 4 Tl and 2 Pu (Pu–Br–Pu 155°).", "Occupations of the f shells' natural orbitals, out of 1 for each spin, with U = 1 eV on Pu: Pu, majority 0.99 × 4, 0.29, 0.22, 0.09 and minority 0.12, 0.11, 0.07, 0.04, 0.03 × 2, 0.00. These 5f orbitals are found without spin–orbit coupling, which would mix them, so the real states are combinations of them.", "The electrons with a U may settle in several states, and this is the lowest that a search found in this cell.", "The band gap is indirect, from the zone-boundary point k = (0, 0, 0.5) to the zone-boundary point k = (0.5, 0.5, −0.5). The least direct gap lies at the zone-boundary point k = (0, 0, 0.5). Here k is in the reciprocal axes of the conventional cell."]}, "run_times": {"relaxation_and_ground_state": ["The learned potential PET-OMat, first guess at the structure, which DFT may not use (14 atoms): 7 s on 4 vCPUs (AMD EPYC).", "r²SCAN+U single point, 7 runs (14 atoms, spin-polarised): from 51 s (15 k-points, light settings) to 10 min (32 k-points, light settings) on 4 vCPUs (Intel Xeon), summing to 40 min.", "r²SCAN+U single point, 6 runs (spin-polarised): from 4.3 min (14 atoms, 30 k-points, light settings) to 9.3 min (14 atoms, 120 k-points) on 16 vCPUs (Intel Xeon), summing to 34 min.", "r²SCAN+U search for the lowest filling of the orbitals, 2 runs (14 atoms, 9 k-points, spin-polarised, light settings): 3.0 to 4.2 min each on 4 vCPUs (Intel Xeon).", "r²SCAN+U relaxation, with its SCF unconverged, 4 runs (14 atoms, spin-polarised): from 1.9 min (75 k-points) to 10 min (18 k-points, 15 steps) on 16 vCPUs (Intel Xeon), summing to 21 min.", "r²SCAN+U relaxation, 3 runs (14 atoms, spin-polarised): from 3.4 min (45 k-points, 2 steps) to 39 min (18 k-points, 28 steps) on 16 vCPUs (Intel Xeon), summing to 46 min.", "r²SCAN+U relaxation (14 atoms, 75 k-points, spin-polarised, 2 steps): 6.2 min on 32 vCPUs (Intel Xeon).", "r²SCAN+U single point with band energies, 3 runs (14 atoms, spin-polarised): from 15 s (15 k-points, bands at 14 k-points) to 97 s (75 k-points, bands at 51 k-points) on 16 vCPUs, summing to 3.2 min.", "r²SCAN+U+SOC single point with band energies (14 atoms, 15 k-points, bands at 14 k-points): 5.5 min on 16 vCPUs (Intel Xeon).", "Together these used 36 vCPU-hours."]}}